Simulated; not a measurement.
{"formula": "La4BiTe3", "space_group": "R-3m", "property": "optical response and colour of a metal", "method": {"name": "r²SCAN+rVV10", "program": "dft", "known_error": "In our tests on 21 metals, its reflectance near 633 nm missed the measured one by 4 percentage points in the median, but by 19 to 28 in copper, TiN and AuAl₂, and in an earlier test by 38 in VN."}, "notes": ["The spectrum is that of independent particles, without local fields or spin–orbit coupling. The free electrons' damping isn't calculated, but taken as 0.1 eV. The transitions between bands are smeared by 0.1 eV, and their lifetimes, which would smooth peaks and dips, are left out.", "A reflectance is a flat surface's at normal incidence, and the colour is that of its mirror reflection in daylight. They and ε are means over polarisations. The film is free-standing and has that mean ε, and the sunlight is AM1.5G. The sphere is far smaller than the wavelength, and a value for a range is a mean over photon energy.", "r²SCAN+rVV10 misplaces the f levels of La, so the transitions from or to them are unreliable.", "The lowest plasmon is taken as the first energy at which ε₁ rises through zero with an ε₂ under 2, or under 5 if that zero is sharp. The strongest peak of energy loss can lie far higher. Over 8 eV ε₁ often grazes zero, so the plasmon can be many eV wide, and another zero could have counted. Its energy hasn't been tested against measurement."], "values": {"unscreened_plasma_energy_of_free_electrons_eV": 3.9, "least_unscreened_plasma_energy_over_polarisations_eV": 3.53, "polarisation_of_plasmon_and_onset": "across c", "lowest_plasmon_eV": 10.42, "interband_onset_eV": null, "reflectance_percent": {"450 nm": 26, "550 nm": 24, "633 nm": 26, "650 nm": 25}, "permittivity_at_633_nm": {"ε1": 4.4, "ε2": 5.5}, "interband_ε2": {"0.5 eV": 16, "0.75 eV": 4.0, "1 eV": 2.0, "1.25 eV": 1.9, "1.5 eV": 2.3, "2 eV": 5.4, "3 eV": 5.8, "5 eV": 9.9}, "colour_CIELAB": {"L*": 57, "a*": 1, "b*": -1, "C*": 2}, "sunlight_absorbed_by_an_opaque_piece_percent": 59, "daylight_through_a_10_nm_film_percent": 58, "width_of_hyperbolic_range_eV": 0.0, "absorption_of_a_small_sphere_in_water_um2_per_um3": {"400 to 700 nm": 14, "700 to 1350 nm": 19}, "mean_interband_ε2_from_800_to_2500_nm": 3.7}, "structure": {"cell": {"a": 4.607, "c": 44.885}, "sites": [["La", "6c", 0, 0, 0.126], ["La", "6c", 0, 0, 0.3754], ["Bi", "3a", 0, 0, 0], ["Te", "3b", 0, 0, 0.5], ["Te", "6c", 0, 0, 0.2491]], "relaxed_in": "r²SCAN+rVV10", "starting_structure": "a calculated one from the Alexandria database"}, "ground_state": {"method": "r²SCAN+rVV10", "program": "dft", "energy_above_hull_meV_per_atom": 4, "magnetic_order": "none"}, "notes_on_the_results": {"notes": ["The free electrons' plasma energy is 3.90 eV (4.1 across c and 3.5 along c). The plasmon is given for light polarised across c, where the crystal conducts best. That polarisation's ε₁ first rises through zero at 1.42 eV, but with an ε₂ of 2.7 that is too damped to count as a plasmon. With such a loss a zero counts only if its width is under a fifth of its energy, and this one's width is 0.32 eV. The lowest zero that is sharp, or has little loss, is the plasmon at 10.42 eV.", "Up to 8 eV, the mean ε₂ of the transitions between bands has a local peak of 10 at 5.1 eV. For light polarised across c, the ε₂ of the transitions between bands is already over 1 at 0.3 eV, the lowest energy that is looked at, so no onset is given. A clear window, in which it stays under 1 just above the plasmon, is looked for only where the plasmon lies under 5 eV.", "At 633 nm, depending on the polarisation, it reflects 27% across c and 22% along c, a contrast of 5 points.", "Between 0.5 and 5 eV, a small sphere of it in water absorbs with its most prominent peak at 1.25 eV, where its cross-section for each volume is 48 μm² per μm³ and ε is −3.2 + 2.6i for the polarisation that absorbs most. The sphere's plasmon needs ε₁ near −3.5 and a small ε₂.", "From 5.61 eV to 5.69 eV, ε₁ is negative for one polarisation and positive for another, and that is the widest of several such stretches. But to count as hyperbolic it has to be larger in size than ε₂ in both, and no such range is 0.05 eV wide. Within that stretch it comes nearest at 5.67 eV, where ε is −0.12 + 7.2i across c and 0.14 + 7.4i along c."]}, "run_times": {"this_property": ["r²SCAN+rVV10 single point with independent-particle optics (8 atoms, 256 k-points, 177 bands, k·p interpolation between the k-points): 2.7 min on 4 vCPUs (Intel Xeon)."]}}